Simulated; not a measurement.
{"formula": "MgPd2In", "space_group": "P4/mmm", "property": "electric field gradients and quadrupole couplings", "method": {"name": "r²SCAN", "program": "our DFT code", "known_error": "In our tests on 74 crystals, 83 quadrupole couplings of various elements lay typically 10% from the measured ones, and within 25% four times in five, though small ones can be far off."}, "notes": ["The gradients are for atoms at rest. Vzz is the tensor's principal value of largest size. A coupling is the size of eQVzz/h, for the isotope's tabulated quadrupole moment Q (Stone, IAEA, INDC(NDS)-0833, 2021).", "Spin–orbit coupling is left out, which can move the gradients at and beside In. In our tests it moved some heavy elements' by next to nothing, and Bi's in Bi₂Se₃ by over half.", "The gradient at Pd is what is left of large parts that cancel. In our repeats of gradients over 0.3 × 10²¹ V/m² that passed our other checks, our DFT code's and VASP's sizes differed by over a quarter at 3 of 36 sites of Pd and 12 of 55 of Pt."], "caution": "Some of these results are doubtful; see the notes after them.", "values": {"sites": {"Mg": {"Vzz_1e21_V_per_m2": -0.27, "asymmetry": 0.0, "isotope": "25Mg", "quadrupole_coupling_size_MHz": 1.31, "highest_NQR_line_MHz": 0.392}, "Pd": {"Vzz_1e21_V_per_m2": -1.68, "asymmetry": 0.23, "isotope": "105Pd", "quadrupole_coupling_size_MHz": 26.9, "highest_NQR_line_MHz": 7.98}, "In": {"Vzz_1e21_V_per_m2": 3.51, "asymmetry": 0.0, "Vzz_axis": "along c", "isotope": "115In", "quadrupole_coupling_size_MHz": 65.5, "highest_NQR_line_MHz": 10.9}}}, "structure": {"cell": {"a": 4.503, "c": 3.277}, "sites": [["Mg", "1a", 0, 0, 0], ["Pd", "2e", 0, 0.5, 0.5], ["In", "1c", 0.5, 0.5, 0]], "relaxed_in": "r²SCAN", "starting_structure": "a calculated one from the Open Quantum Materials Database"}, "ground_state": {"method": "r²SCAN", "program": "our DFT code", "energy_above_hull_meV_per_atom": 12, "magnetic_order": "none"}, "notes_on_the_results": {"notes": ["By Löwdin's projections, In's p orbital along the axis of Vzz holds 0.74 electrons, and the two across it 0.91 each on average. These counts move charge from anions to cations, so they compare only between sites with like neighbours, and to about 0.03 electron. In our tests an imbalance of under 0.2 electron followed the gradient poorly.", "At Mg and Pd, a coarser mesh of k-points may change the gradient by up to a quarter, or by 0.04 × 10²¹ V/m² where it is small.", "The remaining notes are on the crystal's structure and ground state.", "The crystal lies 12 meV per atom above another structure of this formula, one from the Materials Project in space group Fm-3m."]}, "run_times": {"this_property": ["Our DFT code, r²SCAN single point with electric field gradients (4 atoms, 14,904 k-points): 11 s on 16 vCPUs (AMD EPYC).", "Our DFT code, r²SCAN single point with electric field gradients (4 atoms, 5,746 k-points): 49 s on 4 vCPUs (Intel Xeon).", "Our DFT code, r²SCAN single point (4 atoms, 3,146 k-points): 14 s on 4 vCPUs (AMD EPYC).", "Together these used 7.1 vCPU-minutes."]}}